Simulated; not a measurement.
{"formula": "BiVO4", "space_group": "I4_1/amd", "property": "relaxed structure and ground state", "method": {"name": "BLYP", "program": "dft", "in_general": "The crystal is relaxed with density functional theory in a plane-wave PAW code, using BLYP, a GGA functional, with spin. DFT starts from a learned potential's guess (PET-MAD or PET-OMat) where that lies near the starting structure, and from the starting structure too where the guess goes far. A few collinear magnetic orders are tried wherever a moment survives, and the relaxation keeps the starting symmetry unless such an order lowers it. All this is at 0 K, for perfectly ordered crystals, without zero-point energy, spin–orbit coupling, a Hubbard U or long-range dispersion forces.", "caveats": ["Spin–orbit coupling, which is left out, may narrow this gap. In our tests on 266 insulators with bismuth, pooled over methods from PBE and r²SCAN to hybrids and G₀W₀, it took 0.45 eV off the gap in the median, and up to 1.7."]}, "structure": {"origin_choice": 2, "cell": {"a": 7.471, "c": 6.545}, "sites": [["Bi", "4a", 0, 0.75, 0.125], ["V", "4b", 0, 0.25, 0.375], ["O", "16h", 0, 0.0702, 0.2069]], "relaxed_in": "BLYP", "starting_structure": "a measured one from the Crystallography Open Database", "before_relaxation": {"space_group": "I4_1/amd", "origin_choice": 2, "cell": {"a": 7.303, "c": 6.584}, "sites": [["Bi", "4a", 0, 0.75, 0.125], ["V", "4b", 0, 0.25, 0.375], ["O", "16h", 0, 0.072, 0.208]]}}, "values": {"volume_Å3_per_atom": 15.22, "density_g_per_cm3": 5.89, "formation_energy_eV_per_atom": -2.073, "band_gap_eV": 2.79, "least_direct_gap_eV": 2.79, "magnetic_order": "none"}, "measured": ["Measured at an unlisted temperature: a = 7.303 Å and c = 6.584 Å (Neues Jahrbuch für Mineralogie, Monatshefte, page 151, 1981; COD 9011741). The relaxed volume is 4.0% larger. In the measured cell, the relaxed fractional coordinates put every atom within 0.02 Å of its measured place."], "notes_on_the_results": {"notes": ["Relaxed BiVO₄: space group I4_1/amd, 12 atoms in the primitive cell, 15.22 Å³ per atom, 5.89 g/cm³", "Neighbours: Bi has 8 O (4 at 2.45 and 4 at 2.55 Å) [distorted BiO₈ triangular dodecahedron]. V has 4 O at 1.74 Å [VO₄ tetrahedron, angles 101 to 114°]. O has 1 V at 1.74 Å and 2 Bi at 2.45 and 2.55 Å. The shortest Bi–V distance is 3.27 Å.", "Formation energy: −2.073 eV per atom, from rhombohedral Bi (space group R-3m), bcc V (space group Im-3m) and O₂ molecules.", "Magnetism: no moments survive from a start with parallel spins.", "Band gap (BLYP): 2.79 eV, direct, at a point near k = (0.01, 0.01, 0.64). Spin–orbit coupling, which is left out, may narrow this gap. In our tests on 266 insulators with bismuth, pooled over methods from PBE and r²SCAN to hybrids and G₀W₀, it took 0.45 eV off the gap in the median, and up to 1.7. Here k is in the reciprocal axes of the conventional cell."]}, "run_times": {"this_calculation": ["BLYP single point, 2 runs (12 atoms): 8 s (4×4×4 k-mesh, spin-polarised) and 10 s (6×6×6 k-mesh) on 4 vCPUs.", "BLYP relaxation (12 atoms, 4×4×4 k-mesh, 6 steps): 9 s on 4 vCPUs (AMD EPYC).", "BLYP single point with band energies, 3 runs (12 atoms, 45 k-points): from 7 s (bands at 51 k-points) to 8 s (bands at 61 k-points) on 4 vCPUs (AMD EPYC), summing to 22 s.", "Together these used 3.3 vCPU-minutes."]}}